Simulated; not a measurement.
{"molecule": "BMe2(OMe)", "what": "The cross section and rate for the ionisation of methoxydimethylborane by electrons, with its polarisability, in the gas", "formula": "C3H9BO", "ligands": {"Me": "methyl", "OMe": "methoxo"}, "about": "Each species is calculated as one molecule in vacuum, in its lowest form found. Molecules are chosen to fill series, and some have never been made.", "series": ["The ions of MMe2(OMe), in the gas", "The ions of B(OMe)X2, in the gas", "The ions of BMe2X, in the gas", "The ions of BMeₙ(OMe), in the gas", "The ions of BMe₃₋ₙ(OMe)ₙ, in the gas"], "method": {"structure": "The lowest form found of the neutral, a singlet, from starts that the learned potential OrbMol-v2 proposed. It was relaxed in ωB97X-D3(BJ), in PySCF.", "cross_section": "The binary-encounter-Bethe (BEB) model of Kim and Rudd (Phys. Rev. A 50, 3954), a formula with no fitted constant, on the binding and kinetic energies of Hartree–Fock orbitals from PySCF 2.15.1. Those are in def2-TZVP. The level with the largest share (98%) of the orbital that ωB97X-D3(BJ)'s ion lacks is moved to ωB97M-V's vertical ionisation energy, as is any that lies above that, and the others keep Hartree–Fock's energies, which are often too deep. The rates depend strongly on those levels, so they're rougher than the peak. It's the total over all the ions that a collision gives, but leaves out excitation followed by autoionisation. Orbitals of like energies are listed together.", "on_G₀W₀'s_levels": "The same sum, on ωB97X-D3(BJ)'s orbitals in that basis, with their binding energies from PySCF's G₀W₀ (density-fitted, by analytic continuation), and with no level moved. Each estimates a band of the photoelectron spectrum, without spin–orbit coupling, though beyond about 20 eV a real band often breaks up into satellites. Levels that DFT puts deeper than 40 eV only keep DFT's energies, and are marked so. A level's make-up is Löwdin's, in the free atoms' orbitals.", "dipole_and_polarisability": "ωB97M-V without its VV10 term, in PySCF, with all electrons in x2c-TZVPPall and diffuse functions. The polarisability is the electronic part alone, from the dipole in small static fields."}, "checks_against_measurements": ["On 13 measured peak cross sections of main-group molecules (etchants, CO2 and halides of Si, Ga, Ge and Sn), BEB on Hartree–Fock's levels is off by a mean of 1.54 Å² (20.6%), and it misses the limits that were set beforehand (20% in values, 50% in their differences, and 85% of those with the right sign). Its mean signed error is -9.8%, and its largest is 3.71 Å². Its differences between related molecules are 38% off, and 10 of the 11 that are clearly not zero have the right sign. On those 13, BEB on G₀W₀'s levels is off by 22.7%, and misses the limits too. On 7 more (alcohols, oxides of nitrogen and C2H2), which are too few to judge, the two are off by 12.5% and 20.6%, or 16.1% and 19.5% with a rough value for SiMe4.", "The rates, and the cross sections away from the peak, aren't checked.", "On 240 measured photoelectron bands up to 20 eV, of 50 small closed-shell molecules with no metal (matched in order), G₀W₀ is off by a mean of 0.24 eV (1.6%) and at most 1.0 eV, which passes the limit of 3% that was set beforehand. On 58 measured first bands of closed shells, many with heavy atoms, G₀W₀ is off by a mean of 0.15 eV (1.3%) and at most 0.5 eV, which passes the limit of 3% that was set beforehand. Radicals' aren't checked.", "On 16 measured polarisabilities (of hydrides, halides, three metallocenes and OsO4), ωB97M-V is off by a mean of 0.31 Å³ (3.6%), which passes the limit of 6% that was set beforehand, as do its trends. It had no case like this one, so this counts as unchecked."], "vertical_ionisation_energy_eV": {"ωB97M-V": 10.4, "PBE0-D3(BJ)": 10.15, "r²SCAN-D4": 9.92, "B2GP-PLYP-D3(BJ)": 10.37, "CCSD(T)": 10.58}, "Hartree–Fock_orbitals_[binding_eV,kinetic_eV,electrons]": [[11.6, 40.9, 2, "moved to the ionisation energy"], [12.6, 48.7, 2], [13.4, 41.6, 2], [14.0, 31.6, 2], [14.4, 27.3, 4], [14.9, 24.9, 2], [15.8, 27.8, 2], [17.1, 40.2, 2], [17.2, 34.1, 2], [19.0, 46.4, 2], [24.7, 36.5, 2], [25.5, 37.6, 2], [26.1, 35.2, 2], [37.1, 70.3, 2], [206.9, 296.6, 2], [305.3, 435.9, 6], [559.4, 794.4, 2]], "BEB_cross_section_Å²": {"12 eV": 0.168, "15 eV": 0.853, "20 eV": 3.36, "30 eV": 7.33, "50 eV": 10.8, "70 eV": 11.7, "100 eV": 11.6, "200 eV": 9.32, "500 eV": 5.53, "1000 eV": 3.36}, "its_peak": {"eV": 79, "Å²": 11.8}, "BEB_rate_coefficient_for_Maxwellian_electrons_m³_per_s": {"kT = 2 eV": {"value": 1.4e-16, "with_the_methods'_highest_and_lowest_ionisation_energies": [1.3e-16, 1.7e-16]}, "kT = 3 eV": {"value": 1.5e-15, "with_the_methods'_highest_and_lowest_ionisation_energies": [1.4e-15, 1.6e-15]}, "kT = 5 eV": {"value": 1.2e-14, "with_the_methods'_highest_and_lowest_ionisation_energies": [1.1e-14, 1.2e-14]}, "kT = 10 eV": {"value": 7.1e-14, "with_the_methods'_highest_and_lowest_ionisation_energies": [7e-14, 7.3e-14]}}, "on_G₀W₀'s_levels": {"G₀W₀_levels_[binding_eV,kinetic_eV,electrons,make-up]": [[10.8, 45.4, 2, "48% C 2p, 26% O 2p"], [11.5, 51.0, 2, "60% O 2p, 20% H 1s"], [12.4, 42.7, 2, "37% C 2p, 31% O 2p"], [13.2, 32.8, 2, "55% C 2p, 32% H 1s"], [13.6, 26.6, 2, "57% C 2p, 39% H 1s"], [13.8, 29.3, 2, "58% C 2p, 35% H 1s"], [14.2, 25.4, 2, "58% C 2p, 34% H 1s"], [14.8, 28.3, 2, "58% C 2p, 22% H 1s"], [15.9, 37.9, 2, "41% C 2p, 31% O 2p"], [16.0, 32.4, 2, "45% C 2p, 26% O 2p"], [17.5, 46.4, 2, "42% O 2p, 30% C 2p"], [22.0, 37.1, 2, "48% C 2s, 35% H 1s"], [22.7, 38.7, 2, "43% C 2s, 32% H 1s"], [23.1, 36.9, 2, "45% C 2s, 29% H 1s"], [31.7, 70.6, 2, "63% O 2s"], [186.4, 296.1, 2, "99% B 1s", "DFT's"], [279.3, 435.5, 6, "99% C 1s", "DFT's"], [523.1, 793.8, 2, "100% O 1s", "DFT's"]], "BEB_cross_section_Å²": {"12 eV": 0.143, "15 eV": 1.16, "20 eV": 4.06, "30 eV": 8.43, "50 eV": 12.1, "70 eV": 12.9, "100 eV": 12.7, "200 eV": 10.1, "500 eV": 5.98, "1000 eV": 3.63}, "its_peak": {"eV": 76, "Å²": 13.0}, "BEB_rate_coefficient_for_Maxwellian_electrons_m³_per_s": {"kT = 2 eV": 1.7e-16, "kT = 3 eV": 1.8e-15, "kT = 5 eV": 1.4e-14, "kT = 10 eV": 8.2e-14}, "agreement": "Its first level, at 10.76 eV, is 3% above ωB97M-V's vertical ionisation energy. Its peak is 10% above that on Hartree–Fock's levels, and its rate at kT = 3 eV is 21% above theirs."}, "in_ωB97M-V": {"dipole_moment_D": 1.36, "mean_polarisability_Å³": 8.61}, "atoms_in_ωB97X-D3(BJ)_Å": "B 0.000 0.000 0.000; C 0.974 -0.677 1.037; H 1.807 0.005 1.283; H 0.448 -0.857 1.991; H 1.394 -1.631 0.684; C -0.711 1.387 0.284; H -0.420 2.140 -0.470; H -0.468 1.795 1.276; H -1.809 1.299 0.214; C -1.064 -0.163 -2.183; O -0.207 -0.670 -1.173; H -1.047 -0.868 -3.027; H -2.101 -0.072 -1.821; H -0.727 0.824 -2.539", "run_times": ["ωB97X-D3(BJ) relaxations of a neutral species, with its vibrations, and its single points in four functionals and with spin–orbit coupling, and its ions at that structure, its Hartree–Fock orbitals and its dipole in small fields, in PySCF (14 atoms): 362 s on 4 vCPUs (AMD EPYC).", "ωB97X-D3(BJ) single points of a neutral and its cation, with the neutral's Hartree–Fock orbitals and G0W0 levels, in PySCF (14 atoms): 31 s on 4 vCPUs (AMD EPYC)."]}